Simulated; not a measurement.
{"formula": "CdCl2", "space_group": "R-3m", "property": "the optical frequencies, with the atoms that move in each", "method": {"name": "lattice dynamics at Γ, starting from the crystal as relaxed in BLYP", "program": "our DFT code", "run_in": "BLYP", "as_run": ["Our DFT code calculated the vibrations at Γ by perturbation theory in BLYP, for the relaxed crystal."], "in_general": "The harmonic frequencies at the zone centre of the primitive cell are calculated in the ground state's own method and magnetic order, for a metal or an insulator. They leave out the longitudinal shift, anharmonicity and the rest of the zone, so they can't show that a crystal is stable. Against 15 or more crystals' measurements, r²SCAN's and HSE06's highest frequency was typically 2 or 3% off, more if soft. Our DFT code gives the force constants, or VASP the forces on displaced atoms, from which our own scripts take them. The scripts impose the crystal's symmetry and the acoustic sum rule, and find the modes."}, "notes": ["Our DFT code calculated the vibrations at Γ by perturbation theory in BLYP, for the relaxed crystal."], "caution": "Some of these results are doubtful; see the notes after them.", "values": {"lowest_optical_vibration_at_Γ_in_cm⁻¹": 107, "highest_vibration_at_Γ_without_the_longitudinal_shift_in_cm⁻¹": 202}, "structure": {"cell": {"a": 3.994, "c": 31.909}, "sites": [["Cd", "3a", 0, 0, 0], ["Cl", "6c", 0, 0, 0.2882]], "relaxed_in": "BLYP", "starting_structure": "a measured one from the Crystallography Open Database"}, "notes_on_the_results": {"notes": ["Optical vibrations at Γ in cm⁻¹, each with the element that has the largest share of its kinetic energy: 107 (×2, 100% Cl), 126 (×2, 61% Cl), 197 (100% Cl), 202 (61% Cl). In a polar crystal these are the transverse frequencies.", "Each element's frequency in cm⁻¹, if one of its atoms moved in every primitive cell, all in step, with the other atoms held, as a root mean square over sites and directions: Cd 97 and Cl 133. That leaves out the forces between an atom and its own copies, the nearest 4.0 Å away, so an atom that moved alone could be far faster. The root mean square of all the frequencies at Γ, with the three acoustic ones as zero, is 122 cm⁻¹."], "on_the_method": {"caveats": ["Its layers, chains or molecules are all but unbound in this functional, so its volume probably depends on where the relaxation stopped."]}}, "run_times": {"this_calculation": ["Our DFT code, BLYP DFPT Γ-point phonons with their ground state (3 atoms, 100 k-points): 19 s on 4 vCPUs (AMD EPYC)."]}}